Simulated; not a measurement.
{"formula": "NiRhPtSn", "space_group": "F-43m", "property": "magnetocrystalline anisotropy and orbital moments", "method": {"name": "r²SCAN with spin–orbit coupling, by second variation with a local stand-in for r²SCAN's exchange–correlation kernel in the spins' response", "program": "dft", "known_error": "We haven't tested its orbital moments against measurements."}, "notes": ["Orbital moments are means over a site's atoms, within atomic spheres, in second variation, and positive where parallel to the atom's spin.", "The finest k-mesh has 729 points, with 46 empty bands and a smearing of 0.1 eV.", "The remaining notes are on the crystal's structure and ground state.", "r²SCAN can give a metal moments that are too large, or that the real one lacks, and can choose the wrong order."], "caution": "The crystal's structure or ground state is in some doubt; see the notes after the results.", "values": {"anisotropy_constant_MJ_per_m3": null, "spin_magnetisation_T": 0.08, "orbital_moments_μB": {"spins along a": {"Ni": 0.051, "Rh": 0.009, "Pt": -0.005}}}, "structure": {"cell": {"a": 6.198}, "sites": [["Ni", "4a", 0, 0, 0], ["Rh", "4c", 0.25, 0.25, 0.25], ["Pt", "4d", 0.75, 0.75, 0.75], ["Sn", "4b", 0.5, 0.5, 0.5]], "relaxed_in": "r²SCAN", "starting_structure": "a calculated one from the Alexandria database"}, "ground_state": {"method": "r²SCAN", "program": "dft", "energy_above_hull_meV_per_atom": 87, "magnetic_order": "ferromagnetic", "kind_of_order_is_decided_in_this_method": false}, "notes_on_the_results": {"notes": ["Spin–orbit coupling is added to the collinear state by second variation. In r²SCAN the spin moments within atomic spheres are Ni 0.60, Rh −0.11, Pt −0.04 μB.", "The crystal and its order are cubic, so to second order in the coupling no direction is favoured. The fourth-order constant that is left isn't calculated. In a metal it is usually some hundredths of a MJ/m³, but can be much more where an atom has a large orbital moment.", "The remaining notes are on the crystal's structure and ground state.", "The magnetic order is undecided, since the lowest states are too close to rank with confidence."]}, "run_times": {"this_property": ["r²SCAN single point with force-theorem magnetic anisotropy (4 atoms, 9×9×9 k-mesh, spin-polarised): 28 s on 4 vCPUs (AMD EPYC)."]}}